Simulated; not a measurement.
{"formula": "PrN", "space_group": "Fm-3m", "property": "Bader charges", "method": {"name": "r²SCAN, with Bader's analysis of the density", "program": "our DFT code", "known_error": "In our tests on ten compounds of lanthanides with 4f in the core, our DFT code's charge on the lanthanide was 0.03 to 0.08 e higher than VASP's, and no other element's differed by more."}, "notes": ["A Bader charge is not an oxidation state: in a salt it's usually smaller, and in an alloy it also counts how the atoms share the space.", "Our own script averages the atoms' charges, and gives any maximum of the density on a bond between two like atoms of a non-metal or metalloid to those atoms.", "The remaining notes are on the crystal's structure and ground state.", "Pr is calculated as trivalent, with its 4f electrons held in the core, so their moment and levels are left out. Its PAW file is pslibrary's, regenerated with an added f projector that was set by agreement with VASP."], "caution": "The crystal's structure or ground state is in some doubt; see the notes after the results.", "values": {"mean_charges_e": {"Pr": 1.84, "N": -1.84}, "mean_basin_volumes_Å3": {"Pr": 18.5, "N": 17.0}}, "structure": {"cell": {"a": 5.216}, "sites": [["Pr", "4a", 0, 0, 0], ["N", "4b", 0.5, 0.5, 0.5]], "relaxed_in": "r²SCAN", "starting_structure": "a measured one from the Crystallography Open Database"}, "ground_state": {"method": "r²SCAN", "program": "our DFT code", "energy_above_hull_meV_per_atom": 0, "magnetic_order_without_4f_moments": "none"}, "notes_on_the_results": {"notes": ["The remaining notes are on the crystal's structure and ground state.", "In r²SCAN, a gap as narrow as this crystal's is often half the real one, or less."]}, "run_times": {"this_property": ["Our DFT code, r²SCAN single point with Bader charges (2 atoms, 18×18×18 k-mesh): 3 s on 4 vCPUs (AMD EPYC)."]}}